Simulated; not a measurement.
{"formula": "BaIrO4", "space_group": "P-1", "property": "band gap", "method": {"name": "HSE06, without phonons or spin–orbit coupling", "program": "The DFT code (and the DFT code for the ground state's spin–orbit coupling)", "known_error": "In our one test on a magnet of a 4d or 5d metal HSE06's gap was about 2 eV wider than the measured one, and in 44 magnetic insulators of 3d metals it missed by 0.7 eV on average."}, "notes": ["Whether the gap is direct is judged in the zone of the magnetic cell, which is twice as large as the crystal's primitive cell and folds its bands.", "Spin–orbit coupling, which is left out, may change this gap.", "An atomic sphere holds only a third to three quarters of a 4d or 5d ion's spin.", "The remaining notes are on the crystal's structure and ground state.", "The magnetic orders were compared without spin–orbit coupling, which is strong on Ir, and can change which is lowest.", "r²SCAN can choose the wrong magnetic order, or give one to a crystal that really has none."], "caution": "Some of these results are doubtful; see the notes after them.", "values": {"band_gap_eV": 1.79, "gap_type": "indirect, but nearly direct", "least_direct_gap_eV": 1.81, "band_gap_with_spin_orbit_eV": null, "sizes_of_the_largest_moments_within_atomic_spheres_μB": {"Ir": 0.35, "O": 0.18}}, "structure": {"cell": {"a": 5.677, "b": 6.207, "c": 6.346, "alpha": 102.33, "beta": 109.86, "gamma": 100.52}, "sites": [["Ba", "2i", 0.1447, 0.2479, 0.3365], ["Ir", "2i", 0.4966, 0.2516, 0.9962], ["O", "2i", 0.2091, 0.139, 0.7269], ["O", "2i", 0.3077, 0.9627, 0.0667], ["O", "2i", 0.3224, 0.6602, 0.6849], ["O", "2i", 0.3229, 0.5075, 0.0783]], "relaxed_in": "r²SCAN", "starting_structure": "a calculated one from the Alexandria database"}, "ground_state": {"method": "r²SCAN", "program": "The DFT code, and the DFT code for spin–orbit coupling, in r²SCAN's locally collinear form", "energy_above_hull_meV_per_atom": 71, "band_gap_eV": 0.57, "band_gap_with_spin_orbit_eV": 0.58, "magnetic_order": "antiferromagnetic", "kind_of_order_is_decided_in_this_method": false}, "notes_on_the_results": {"notes": ["HSE06 can hold up moments and open a false gap in a compound of a 4d or 5d metal that is really a metal, as many ruthenates and molybdates are.", "HSE06 with spin–orbit coupling isn't set up here for magnets. The change that the coupling makes in r²SCAN would leave a gap of 1.81 eV, but what it does to this partly filled shell there needn't hold in HSE06.", "The remaining notes are on the crystal's structure and ground state.", "The crystal's relaxation began in space group C2/c with 12 atoms in the primitive cell, and didn't keep that symmetry.", "The magnetic order is undecided, since the lowest states are too close to rank with confidence.", "The two runs' gaps are 0.59 eV with the coupling and 0.57 eV without it, and the gap that is given adds that change to the ground state's own.", "With spin–orbit coupling, Ir's spin density can point many ways within each atom, and r²SCAN has no unique form for that. The run with it takes the locally collinear form, which follows the spin's direction at each point. The gap and Ir's spin can depend strongly on that choice, and on the code. The projected form, which is the DFT code's default and takes only the spin along one axis, tends to give narrower gaps, and the multicollinear form wider ones. None is known to be the most accurate."]}, "run_times": {"this_property": ["HSE06 single point with band energies (24 atoms, 24 k-points, bands at 2 k-points, spin-polarised): 54 s on 16 vCPUs (AMD EPYC)."]}}